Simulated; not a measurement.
{"property": "hyperfine couplings of a paramagnetic defect, as ESR and ENDOR would see them", "host": "diamond", "formula": "C", "defect": "Al on a site of C next to N on a site of C", "symbol": "Al_C–N_C", "charge": -1, "spin_S": "1/2", "method": "Every coupling is calculated by DFT, and not measured, in the plane-wave PAW program VASP 6.6.1 (a patched build), with the tensors as in Szász, Hornos, Marsman and Gali (Phys. Rev. B 88, 075202). Each is under its method's name: the screened hybrid HSE06; DD-PBE0, an unscreened hybrid with a share of 1/ε∞ = 0.173 of exact exchange (with ε∞ from r²SCAN in our DFT code); the meta-GGA r²SCAN; or the GGA PBEsol. With less exact exchange a trapped carrier tends to spread further. The cell has 216 sites, on r²SCAN's lattice from our DFT code, with the Γ point alone, a cutoff of 400 eV and the PAW files Al_GW, C and N. The starting structure and the spin came from an earlier search over sites, shapes and spins, in r²SCAN and HSE06 in our DFT code. HSE06 relaxed it at that spin, aiming at forces under 0.05 eV/Å. Each method was then made self-consistent at that one structure and spin, from HSE06's orbitals. The contact term includes VASP's perturbative term for the core's polarisation at C and N, which VASP finds with a GGA's potential in every method. It leaves out the frozen core's polarisation at Al. The calculation is scalar-relativistic, with no spin–orbit coupling, and so has no g shift and no orbital term. It has no vibrations either. Nuclear spins, moments and abundances are from EasySpin's table, after Stone (IAEA INDC(NDS)-0658 and 0650).", "lab_check": "For nuclei other than transition-metal guests' own, the method passed its check against 73 measured couplings of 45 centres: HSE06's median error in a coupling's size was 7%, with 65 within 30%. DD-PBE0's was 7%, r²SCAN's 10% and PBEsol's 19%. HSE06's median error in 16 measured quadrupole couplings' sizes was 8%, and 58 of 71 centres had the point group of their source's model. Signs weren't checked, and many of the measured values were read from abstracts or from others' tables. Another 8 measured centres have no finished calculation.", "known_error": "In tests in HSE06 on a few centres, the largest coupling of the atom with the most spin changed by up to 7% in a cell twice as large (5 centres, in SiC, AlN, Si₃N₄ and HfO₂), by up to 3% with a higher cutoff and finer grids (9 centres), and by under 1% when relaxed further (10). In the first two of those tests, weaker couplings changed by up to 11% and 6%. All of those were at the Γ point. For five more centres in smaller cells of InGaZnO₄, In₂O₃ and ZnO, three of them at a mean-value point, the higher cutoff and finer grids changed none by over 4%. In narrower gaps the spin reaches further, and the errors are larger: for Se⁺ in Si, in PBEsol, 512 sites on a mesh changed the nearest Si's coupling by about 20%, and a weaker one by over a factor of two. Each PAW file was tested on a few small radicals or free ions, against all-electron X2C in PySCF in the same functional, with the coupling's operator by our own code. Each isotope below has VASP's error in a for the worst test with s-like spin, and for the worst with pure p or d spin, whose a comes from polarisation alone, where there was such a test. Those errors are percentages of the all-electron HSE06 value, and a positive one lies on the side away from zero. With p or d spin, much of r²SCAN's and PBEsol's difference from HSE06 in a is this error in the core's treatment, so b and the atoms' spins compare the functionals more fairly. The field gradients weren't tested in that way. Quadrupole couplings of B, Zn, Ga, Ge and In may be somewhat off. Searching 61 defects again, with three times the random moves, found a lower state at 7 of their 183 stable charges (4%).", "definitions": "Couplings are for H = S·A·I, with the state's whole spin S, and include the sign of the isotope's magnetic moment. The isotropic part a is the contact term. The axial part b is half of the dipolar principal value of largest size, so an axial tensor has a + 2b along its axis and a − b across it. At g = 2, 28.0 MHz splits a line by 1 mT. Vzz is the electric field gradient's principal value of largest size, and η is |Vxx − Vyy|/|Vzz|. In the methods other than HSE06, b and Vzz are from the principal values whose axes lie nearest to HSE06's. An atom's spin is the net spin, in electrons, of all the space that is nearer to it than to any other atom, so a vacancy's is shared among its neighbours. The parts by angular momentum are those within its PAW sphere, which misses much of a diffuse orbital and can take in some of a neighbour's. Places are in Å from the defect's middle. They and the axes are in the Cartesian frame of the primitive cell below. A small v is a vacancy.", "notes": ["The quadrupole coupling of Al may be somewhat too small, through its PAW file."], "structure_in_HSE06": {"in_words": "One N lies 0.34 Å from a 4-fold site of C, with 2 C at 1.41 Å and 1 Al at 1.71 Å. One Al lies on a 4-fold site of C, with 1 N at 1.71 Å and 3 C at 1.78 to 1.80 Å. Those two atoms are 1.71 Å apart.", "atoms_as_element_x_y_z_spin": ["N 0.43 -0.43 -0.60 0.21", "Al -0.43 0.43 0.60 0.00", "C -0.48 -1.30 -1.26 0.00", "C 1.30 0.48 -1.26 0.00", "C 0.55 1.48 1.64 0.00", "C -1.48 -0.55 1.64 0.00", "C -1.49 1.49 -0.39 0.00", "C 1.43 -1.43 0.80 0.53"]}, "spin_on_all_atoms_by_element": {"HSE06": {"Al": 0.0, "C": 0.79, "N": 0.21}, "DD-PBE0": {"Al": 0.0, "C": 0.79, "N": 0.21}, "r²SCAN": {"Al": 0.0, "C": 0.8, "N": 0.2}, "PBEsol": {"Al": 0.0, "C": 0.8, "N": 0.2}}, "isotopes": {"¹⁴N": {"I": "1", "γ/2π_MHz/T": 3.078, "Q_barn": 0.02044, "natural_abundance_percent": 99.632, "tests_on_radicals": {"with s-like spin": {"all_electron_a_in_HSE06_MHz": 127, "VASP's_error_percent": {"HSE06": 2, "r²SCAN": 13, "PBEsol": 5}}, "with pure p spin": {"all_electron_a_in_HSE06_MHz": 26.2, "VASP's_error_percent": {"HSE06": 6, "r²SCAN": 67, "PBEsol": 22}}, "VASP's_error_in_b_in_HSE06_percent": 3}}, "²⁷Al": {"I": "5/2", "γ/2π_MHz/T": 11.103, "Q_barn": 0.1466, "natural_abundance_percent": 100.0, "tests_on_radicals": {"with s-like spin": {"all_electron_a_in_HSE06_MHz": 640, "VASP's_error_percent": {"HSE06": -1, "r²SCAN": -5, "PBEsol": 0}}, "with pure p spin": {"all_electron_a_in_HSE06_MHz": -118, "VASP's_error_percent": {"HSE06": 4, "r²SCAN": 11, "PBEsol": -4}}, "VASP's_error_in_b_in_HSE06_percent": 0}}, "¹³C": {"I": "1/2", "γ/2π_MHz/T": 10.708, "natural_abundance_percent": 1.07, "tests_on_radicals": {"with s-like spin": {"all_electron_a_in_HSE06_MHz": 288, "VASP's_error_percent": {"HSE06": 1, "r²SCAN": 9, "PBEsol": 5}}, "with pure p spin": {"all_electron_a_in_HSE06_MHz": 83.2, "VASP's_error_percent": {"HSE06": 5, "r²SCAN": 40, "PBEsol": 19}}, "VASP's_error_in_b_in_HSE06_percent": 3}}}, "about_the_shells": "No symmetry was imposed on the runs. The approximate point group has those of the crystal's operations that keep the nearby atoms within 0.07 Å (0.2 Å in a flexible network, if its bonds match), and the main spins and their couplings within 15%, in HSE06 or on a mesh if one was run. Spins and tensors are averaged over it, since the supercell and its k-point often have less symmetry than the defect. Where they split like nuclei by more than that, the group found is too low. A shell is the nuclei of one element that lie about as far from the defect's middle and whose principal values match within about 5% of the largest, by symmetry or by chance. Its values are their mean, and its place, neighbours and axis are those of one of them. Only the defect's own atoms, those with the most spin and the most strongly coupled are given, and none that lies nearly as close to the defect's image in the next cell. The values are for one frozen structure, whose spin can be gathered on fewer atoms than ESR finds. A real centre that hops or tunnels between like distortions shows their average, and one on another of the host's sites may differ.", "approximate_point_group": "Cs", "shells": [{"nucleus": "¹⁴N", "count": 1, "role": "the defect's own", "place_Å": "0.43 -0.43 -0.60", "from_the_nearest_atom_with_the_most_spin_Å": 1.99, "neighbours": "2 C at 1.41 Å and 1 Al at 1.71 Å", "spin_on_each_atom": {"HSE06": 0.21, "DD-PBE0": 0.208, "r²SCAN": 0.198, "PBEsol": 0.199}, "spin_in_its_sphere_in_HSE06": {"s": 0.037, "p": 0.142}, "isotropic_a_MHz": {"HSE06": 114, "DD-PBE0": 111, "r²SCAN": 113, "PBEsol": 102}, "core's_part_of_a_in_HSE06_MHz": -9.64, "axial_b_MHz": {"HSE06": 11.4, "DD-PBE0": 11.3, "r²SCAN": 10.9, "PBEsol": 10.4}, "principal_values_in_HSE06_MHz": [137, 103, 103], "axis_of_b_in_HSE06": "0.53 -0.53 0.66", "quadrupole_coupling_eQVzz/h_MHz": {"HSE06": 4.55, "DD-PBE0": 4.51, "r²SCAN": 4.61, "PBEsol": 4.18}, "η_in_HSE06": 0.84}, {"nucleus": "²⁷Al", "count": 1, "role": "the defect's own", "place_Å": "-0.43 0.43 0.60", "from_the_nearest_atom_with_the_most_spin_Å": 2.64, "neighbours": "1 N at 1.71 Å and 3 C at 1.78 to 1.80 Å", "spin_on_each_atom": {"HSE06": 0.002, "DD-PBE0": 0.002, "r²SCAN": 0.001, "PBEsol": 0.004}, "spin_in_its_sphere_in_HSE06": {"p": -0.002, "d": 0.001}, "isotropic_a_MHz": {"HSE06": -3.0, "DD-PBE0": -2.44, "r²SCAN": -1.98, "PBEsol": -0.38}, "axial_b_MHz": {"HSE06": 0.76, "DD-PBE0": 0.78, "r²SCAN": 0.71, "PBEsol": 0.8}, "principal_values_in_HSE06_MHz": [-3.8, -3.72, -1.48], "axis_of_b_in_HSE06": "0.71 -0.71 -0.05", "quadrupole_coupling_eQVzz/h_MHz": {"HSE06": 8.86, "DD-PBE0": 8.88, "r²SCAN": 8.69, "PBEsol": 8.87}, "η_in_HSE06": 0.09}, {"nucleus": "¹³C", "count": 1, "role": "the one with the most spin in HSE06", "place_Å": "1.43 -1.43 0.80", "neighbours": "3 C at 1.49 to 1.50 Å", "spin_on_each_atom": {"HSE06": 0.532, "DD-PBE0": 0.516, "r²SCAN": 0.529, "PBEsol": 0.452}, "spin_in_its_sphere_in_HSE06": {"s": 0.037, "p": 0.343}, "isotropic_a_MHz": {"HSE06": 193, "DD-PBE0": 179, "r²SCAN": 224, "PBEsol": 141}, "core's_part_of_a_in_HSE06_MHz": -75.3, "axial_b_MHz": {"HSE06": 63.0, "DD-PBE0": 61.4, "r²SCAN": 64.9, "PBEsol": 53.6}, "principal_values_in_HSE06_MHz": [319, 131, 130], "axis_of_b_in_HSE06": "0.57 -0.57 0.59"}, {"nucleus": "¹³C", "count": 2, "place_Å": "3.11 -1.30 2.44", "from_the_nearest_atom_with_the_most_spin_Å": 2.35, "neighbours": "4 C at 1.53 to 1.55 Å", "spin_on_each_atom": {"HSE06": 0.03, "DD-PBE0": 0.03, "r²SCAN": 0.031, "PBEsol": 0.029}, "spin_in_its_sphere_in_HSE06": {"s": 0.006, "p": 0.014}, "isotropic_a_MHz": {"HSE06": 40.0, "DD-PBE0": 39.4, "r²SCAN": 42.4, "PBEsol": 37.8}, "core's_part_of_a_in_HSE06_MHz": -2.07, "axial_b_MHz": {"HSE06": 3.0, "DD-PBE0": 2.93, "r²SCAN": 3.04, "PBEsol": 2.61}, "principal_values_in_HSE06_MHz": [46.0, 37.1, 36.9], "axis_of_b_in_HSE06": "-0.55 0.61 -0.57"}, {"nucleus": "¹³C", "count": 2, "place_Å": "2.21 -0.42 1.56", "from_the_nearest_atom_with_the_most_spin_Å": 1.49, "neighbours": "4 C at 1.49 to 1.55 Å", "spin_on_each_atom": {"HSE06": -0.002, "DD-PBE0": 0.0, "r²SCAN": -0.005, "PBEsol": 0.006}, "spin_in_its_sphere_in_HSE06": {"s": -0.004, "p": -0.016}, "isotropic_a_MHz": {"HSE06": -25.5, "DD-PBE0": -23.2, "r²SCAN": -26.1, "PBEsol": -16.6}, "core's_part_of_a_in_HSE06_MHz": 3.12, "axial_b_MHz": {"HSE06": 0.95, "DD-PBE0": 0.99, "r²SCAN": 0.88, "PBEsol": 1.05}, "principal_values_in_HSE06_MHz": [-26.9, -26.0, -23.6], "axis_of_b_in_HSE06": "0.56 0.64 0.53"}, {"nucleus": "¹³C", "count": 1, "place_Å": "3.10 -3.10 0.63", "from_the_nearest_atom_with_the_most_spin_Å": 2.36, "neighbours": "4 C at 1.53 to 1.55 Å", "spin_on_each_atom": {"HSE06": 0.016, "DD-PBE0": 0.016, "r²SCAN": 0.016, "PBEsol": 0.016}, "spin_in_its_sphere_in_HSE06": {"s": 0.003, "p": 0.006}, "isotropic_a_MHz": {"HSE06": 20.3, "DD-PBE0": 20.1, "r²SCAN": 22.1, "PBEsol": 20.0}, "core's_part_of_a_in_HSE06_MHz": -0.85, "axial_b_MHz": {"HSE06": 1.56, "DD-PBE0": 1.51, "r²SCAN": 1.55, "PBEsol": 1.28}, "principal_values_in_HSE06_MHz": [23.4, 19.0, 18.4], "axis_of_b_in_HSE06": "-0.61 0.61 -0.51"}, {"nucleus": "¹³C", "count": 2, "place_Å": "0.41 -3.99 3.32", "from_the_nearest_atom_with_the_most_spin_Å": 3.73, "neighbours": "4 C at 1.53 to 1.54 Å", "spin_on_each_atom": {"HSE06": 0.01, "DD-PBE0": 0.01, "r²SCAN": 0.011, "PBEsol": 0.011}, "spin_in_its_sphere_in_HSE06": {"s": 0.002, "p": 0.005}, "isotropic_a_MHz": {"HSE06": 13.9, "DD-PBE0": 14.3, "r²SCAN": 15.6, "PBEsol": 16.3}, "core's_part_of_a_in_HSE06_MHz": -0.69, "axial_b_MHz": {"HSE06": 1.14, "DD-PBE0": 1.14, "r²SCAN": 1.22, "PBEsol": 1.09}, "principal_values_in_HSE06_MHz": [16.2, 12.8, 12.6], "axis_of_b_in_HSE06": "0.59 0.57 -0.57"}, {"nucleus": "¹³C", "count": 2, "place_Å": "-1.40 -0.40 -2.09", "from_the_nearest_atom_with_the_most_spin_Å": 4.17, "neighbours": "4 C at 1.52 to 1.56 Å", "spin_on_each_atom": {"HSE06": 0.009, "DD-PBE0": 0.01, "r²SCAN": 0.009, "PBEsol": 0.011}, "spin_in_its_sphere_in_HSE06": {"s": 0.002, "p": 0.003}, "isotropic_a_MHz": {"HSE06": 13.1, "DD-PBE0": 13.5, "r²SCAN": 14.0, "PBEsol": 14.6}, "core's_part_of_a_in_HSE06_MHz": -0.36, "axial_b_MHz": {"HSE06": 0.95, "DD-PBE0": 0.95, "r²SCAN": 0.88, "PBEsol": 0.91}, "principal_values_in_HSE06_MHz": [15.0, 12.3, 12.1], "axis_of_b_in_HSE06": "-0.59 0.59 -0.54"}], "agreement_between_methods": {"about": "Each is against HSE06. The overlap is 1 − Σ|s − s′|/Σ(|s| + |s′|) over all atoms, and is 1 where their spins are the same. The counts and the mean are over the shells above that have a principal value of 5 MHz or more in HSE06, and the mean is of the changes' sizes, in the principal value whose axis lies nearest to that of HSE06's largest.", "DD-PBE0": {"overlap_of_the_atoms'_spins": 0.98, "shells_with_the_same_sign_of_a": "7 of 7", "same_strongest_shell": true, "mean_change_in_the_largest_principal_value_percent": 3}, "r²SCAN": {"overlap_of_the_atoms'_spins": 0.97, "shells_with_the_same_sign_of_a": "7 of 7", "same_strongest_shell": true, "mean_change_in_the_largest_principal_value_percent": 6}, "PBEsol": {"overlap_of_the_atoms'_spins": 0.91, "shells_with_the_same_sign_of_a": "7 of 7", "same_strongest_shell": true, "mean_change_in_the_largest_principal_value_percent": 14}}, "host_crystal": {"space_group": "Fd-3m", "primitive_cell_Å": ["0.0000 1.7799 -1.7799", "-1.7799 -1.7799 0.0000", "0.0000 1.7799 1.7799"], "supercell_matrix": [[-3, 0, 3], [-3, 0, -3], [-3, -6, -3]], "nearest_image_Å": 10.7}, "run_times": ["a rough start in PBEsol or PBEsol+U, an HSE06 relaxation, and the couplings in HSE06 and then in the three other methods, in VASP (216 atoms): 2,230 s on 16 vCPUs (Intel Xeon)."]}